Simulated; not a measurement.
{"series": "SiHOC(CF3)(CHC(CF3)(O))*, on the clean faces of conductors", "what_changes": "the face", "about": "These values are gathered from the members' own records, and the series may have further members that aren't given here. A pair of members is compared in the methods that have both. The methods disagree on it if two put it in opposite orders, each by more than any stated margin, and it's otherwise too close to tell if one is within that margin. Signs are counted likewise. A percentage is null where the mean size is within the margin. Agreement between methods doesn't show that they're right.", "quantities": [{"quantity": "the energy of 2 H2O(g) + 5 CH4(g) + SiH4(g) + 6 HF(g) → SiHOC(CF3)(CHC(CF3)(O))* + 16 H2(g), in eV", "methods_and_checks": ["Plane-wave PAW DFT. rev-vdW-DF2 made the structures and vibrations, from starts that learned potentials proposed, and r²SCAN+rVV10, optB88-vdW and RPBE are single points on those structures. optB88-vdW is close kin to rev-vdW-DF2, so their agreement shows little, and RPBE has no dispersion, so it binds large fragments too weakly. A star marks what is adsorbed. Each fragment is alone in its cell on a clean face, where a film that grows is crowded and rough. Energies are electronic, with no zero-point energy unless they say so. Against 9 binding energies of H, O and small molecules on Ru, Rh and Ir, derived from measurements, the mean absolute error was 0.33 eV (29% of the mean size) in rev-vdW-DF2, 0.49 (43%) in r²SCAN+rVV10, 0.33 (29%) in optB88-vdW and 0.29 (25%) in RPBE. In rev-vdW-DF2, all of them were too strong. RPBE's error is mostly that of NH₃ and two alkanes, which it binds too weakly or not at all. In rev-vdW-DF2, 7 differences between them of over 0.2 eV (0.61 on average) were 25% off, and 100% had the right sign. So rev-vdW-DF2 missed our pass mark (0.2 eV and 25%, with differences under 50% off and 85% right in sign). Trends between faces are barely tested. No measured case had a halogen, a precursor or a large ligand, or was on Mo or a compound."], "members": [{"member": "Cu(111)", "rev-vdW-DF2": 8.87, "r²SCAN+rVV10": 9.01, "optB88-vdW": 8.56, "RPBE": 12.67}, {"member": "Ir(100)", "rev-vdW-DF2": 5.53, "r²SCAN+rVV10": 5.58, "optB88-vdW": 5.33, "RPBE": 9.43}, {"member": "Ir(111)", "rev-vdW-DF2": 6.14, "r²SCAN+rVV10": 6.21, "optB88-vdW": 5.96, "RPBE": 10.31}, {"member": "Ir(211)", "rev-vdW-DF2": 5.33, "r²SCAN+rVV10": 5.31, "optB88-vdW": 5.24, "RPBE": 9.24}, {"member": "Rh(100)", "note": "In DFT 1 of its 4 starts didn't stay whole, and the lowest of those became cyclo[C(CF3)(CHC(CF3)(O))OSi]* + H*, so this minimum may be a high and short-lived one, whose energy is no guide to how strongly the face binds it.", "rev-vdW-DF2": 5.77, "r²SCAN+rVV10": 5.77, "optB88-vdW": 5.58, "RPBE": 9.75}, {"member": "Rh(111)", "rev-vdW-DF2": 6.18, "r²SCAN+rVV10": 6.28, "optB88-vdW": 5.96, "RPBE": 10.24}, {"member": "Rh(211)", "note": "In DFT 4 of its 5 starts didn't stay whole, and the lowest of those became SiOC(CF3)(CHC(CF3)(O))* + H*, so this minimum may be a high and short-lived one, whose energy is no guide to how strongly the face binds it.", "rev-vdW-DF2": 5.8, "r²SCAN+rVV10": 5.95, "optB88-vdW": 5.54, "RPBE": 9.49}, {"member": "Ru(0001)", "rev-vdW-DF2": 6.1, "r²SCAN+rVV10": 6.28, "optB88-vdW": 5.93, "RPBE": 10.23}], "agreement": {"margin": 0.05, "all methods but RPBE": {"on_each_member's_sign": {"agree": 8, "disagree": 0}, "on_each_pair's_order": {"agree": 24, "disagree": 0, "too_close_to_tell": 4}}, "all methods": {"on_each_member's_sign": {"agree": 8, "disagree": 0}, "on_each_pair's_order": {"agree": 24, "disagree": 3, "too_close_to_tell": 1}}, "r²SCAN+rVV10 against rev-vdW-DF2": {"on_each_member's_sign": {"agree": 8, "disagree": 0}, "on_each_pair's_order": {"agree": 24, "disagree": 0, "too_close_to_tell": 4}, "mean_difference": 0.0838, "mean_absolute_difference_as_percent_of_the_mean_size": 1.4, "mean_absolute_difference_in_changes_between_members_as_percent_of_their_mean_size": 8.3}, "optB88-vdW against rev-vdW-DF2": {"on_each_member's_sign": {"agree": 8, "disagree": 0}, "on_each_pair's_order": {"agree": 24, "disagree": 0, "too_close_to_tell": 4}, "mean_difference": -0.202, "mean_absolute_difference_as_percent_of_the_mean_size": 3.3, "mean_absolute_difference_in_changes_between_members_as_percent_of_their_mean_size": 7.2}, "RPBE against rev-vdW-DF2": {"on_each_member's_sign": {"agree": 8, "disagree": 0}, "on_each_pair's_order": {"agree": 24, "disagree": 0, "too_close_to_tell": 4}, "mean_difference": 3.96, "mean_absolute_difference_as_percent_of_the_mean_size": 63.6, "mean_absolute_difference_in_changes_between_members_as_percent_of_their_mean_size": 18.9}}}]}